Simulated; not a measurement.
{"formula": "NaPt3O4", "space_group": "Pm-3n", "property": "band gap", "method": {"name": "HSE06, without phonons or spin–orbit coupling, but for the values that name the coupling", "program": "dft", "known_error": "In our tests HSE06 closed several narrow gaps, of up to 0.3 eV, and an optical one of 0.75 eV. A zero can also be false where the real crystal has a lower symmetry."}, "notes": ["The calculation keeps the crystal's symmetry, so it could miss a gap that needs orbitals or charges to order, or atoms to pair."], "structure": {"cell": {"a": 5.701}, "sites": [["Na", "2a", 0, 0, 0], ["Pt", "6c", 0.25, 0, 0.5], ["O", "8e", 0.25, 0.25, 0.25]], "relaxed_in": "r²SCAN", "starting_structure": "a measured one from the Crystallography Open Database"}, "values": {"band_gap_eV": 0.0, "band_gap_with_spin_orbit_eV": 0.0}, "ground_state": {"method": "r²SCAN", "program": "dft", "energy_above_hull_meV_per_atom": 0, "band_gap_eV": 0.0, "band_gap_with_spin_orbit_eV": 0.0, "magnetic_order": "none"}, "notes_on_the_results": {"notes": ["When HSE06 is made self-consistent with spin–orbit coupling, there is still no gap."]}, "run_times": {"this_property": ["HSE06 single point with band energies (16 atoms, 5×5×5 k-mesh, bands at 6 k-points): 2.2 min on 16 vCPUs (AMD EPYC).", "HSE06 single point (16 atoms, 5×5×5 k-mesh): 26 s on 16 vCPUs (AMD EPYC).", "r²SCAN+SOC single point with band energies (16 atoms, 128 k-points, with a search for the band edges over many further k-points): 12 s on 16 vCPUs (AMD EPYC).", "HSE06+SOC single point with band energies (16 atoms, 5×5×5 k-mesh, bands at 1 k-point): 3.8 min on 32 vCPUs (AMD EPYC).", "Together these used 2.8 vCPU-hours."]}}